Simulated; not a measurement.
{"formula": "Hf0.625Sn0.375O2", "space_group": "Pbcn", "property": "random alloy", "of": {"alloy": "Hf1-xSnxO2", "x": 0.375}, "method": {"name": "r²SCAN on a special quasirandom cell of 120 atoms, at 0 K and without the entropy of mixing; the gap is HSE06's without spin–orbit coupling, self-consistent on one k-point, plus what a dense mesh adds in the end members, and with degenerate band edges averaged", "program": "The DFT code, and icet 4.0 for the arrangement", "known_error": "In our tests on crystals other than halides to which it gave 4 to 6 eV, HSE06 missed 14 measured band gaps by 0.4 eV on average, nearly always too narrow, and 28 edges of absorption by as much, either way."}, "notes": ["A point with no name holds a band edge of an end member, and in the alloy may lie on a valley's slope.", "The distances are means over each shared site's 6 nearest atoms.", "The formation energy is relative to hcp Hf, grey Sn and O₂ molecules.", "Coordinates of k are in the reciprocal axes of the conventional cell."], "structure": {"cell": {"a": 4.859, "b": 5.732, "c": 5.221}, "sites": [[{"Hf": 0.625, "Sn": 0.375}, "4c", 0, 0.1755, 0.25], ["O", "8d", 0.2265, 0.1064, 0.5776]], "relaxed_in": "r²SCAN", "starting_structure": "one between the relaxed HfO2 and SnO2, both begun in the structure of HfO2, which is a measured one from the Crystallography Open Database"}, "values": {"band_gap_eV": 5.04, "band_gap_with_spin_orbit_eV": 5.04, "gap_type": "direct", "valence_top_at": "Γ", "conduction_bottom_at": "Γ", "gaps_to_the_conduction_edge_at_other_points_eV": {"near k = (0.04, 0, 0.16)": 5.26}, "bowing_at_this_x_eV": null, "end_members_gaps_in_this_structure_eV": {"HfO2": 5.69}, "mixing_energy_meV_per_atom": 25.9, "interaction_parameter_eV_per_shared_site": 0.331, "formation_energy_eV_per_atom": -3.045, "density_g_per_cm3": 8.59, "volume_Å3_per_atom": 12.12, "volume_above_vegards_law_percent": 3.6, "mean_nearest_neighbour_distances_Å": {"Hf–O": 2.09, "Sn–O": 2.08}}, "ground_state": {"method": "r²SCAN", "program": "dft", "energy_above_hull_meV_per_atom": 32}, "notes_on_the_results": {"notes": ["The bowing has no value, since the end members' structures differ too much. Taken as they stand, the gaps would give −0.04 eV.", "That figure is of the gap at Γ, which is 6.18 eV in HfO2 and 3.13 in SnO2.", "In the form that it relaxes to, SnO2 has a gap of 3.13 eV.", "SnO2 relaxes far from this structure, into space group Pbcn, and the mixing energy and Vegard's law are taken from that form.", "Among measured and predicted phases the hull is of HfO2 (P2_1/c) and SnO2 (P4_2/mnm), and lies 6 meV per atom below those end members.", "The structure is the supercell's average, in HfO2's symmetry, and the atoms lie up to 0.07 Å from its sites. A learned potential took the relaxation's first steps, and DFT finished it."]}, "run_times": {"this_property": ["r²SCAN single point, 4 runs (12 atoms): from 9 s (48 k-points) to 20 s (280 k-points) on 4 vCPUs, summing to 54 s.", "r²SCAN relaxation (12 atoms, 72 k-points, 6 steps): 15 s on 4 vCPUs (Intel Xeon).", "r²SCAN single point with band energies (12 atoms, 72 k-points, bands at 147 k-points): 8 s on 16 vCPUs (Intel Xeon).", "r²SCAN single point with band energies, 3 runs (12 atoms, 72 k-points): from 9 s (bands at 10 k-points) to 12 s (bands at 11 k-points) on 4 vCPUs (Intel Xeon), summing to 32 s.", "r²SCAN+SOC single point with band energies (12 atoms, 48 k-points, bands at 15 k-points): 9 s on 16 vCPUs (Intel Xeon).", "The learned potential PET-MAD, first guess at the structure, which DFT may not use (12 atoms): 17 s on 4 vCPUs (AMD EPYC).", "r²SCAN single point, 3 runs (12 atoms): from 9 s (80 k-points) to 13 s (72 k-points, spin-polarised) on 4 vCPUs (AMD EPYC), summing to 33 s.", "r²SCAN relaxation, 4 runs (12 atoms): from 8 s (48 k-points, 2 steps) to 19 s (72 k-points, 10 steps) on 4 vCPUs (AMD EPYC), summing to 53 s.", "r²SCAN relaxation, 2 runs: 10 s (12 atoms, 256 k-points, 2 steps) and 80 s (120 atoms, 2×2×2 k-mesh, 4 steps) on 16 vCPUs (AMD EPYC).", "r²SCAN single point with band energies, 2 runs: 8 s (12 atoms, 72 k-points, bands at 134 k-points) and 31 s (120 atoms, 1 k-point, bands at 4 k-points) on 16 vCPUs (AMD EPYC).", "r²SCAN single point with band energies, 3 runs (12 atoms): from 6 s (10 k-points, bands at 6 k-points) to 7 s (72 k-points, bands at 14 k-points) on 4 vCPUs (AMD EPYC), summing to 19 s.", "The learned potential PET-MAD, relaxations of the shaken end members, with the choice of their supercell (120 atoms): 57 s on 4 vCPUs (AMD EPYC).", "HSE06 single point with band energies, 4 runs (12 atoms, bands at 6 k-points): from 14 s (40 k-points) to 18 s (10 k-points) on 16 vCPUs (AMD EPYC), summing to 67 s.", "icet and the learned potential PET-MAD, search for a special quasirandom structure, and its relaxation to start DFT from (120 atoms): 3.9 min on 4 vCPUs (AMD EPYC).", "r²SCAN+SOC single point with band energies, 2 runs (12 atoms, 10 k-points, bands at 6 k-points): 12 to 16 s each on 4 vCPUs (AMD EPYC).", "HSE06 single point with unfolded bands (120 atoms, 1 k-point, bands at 4 k-points): 83 min on 16 vCPUs (AMD EPYC).", "Together these used 24 vCPU-hours.", "Of these, the runs added for a random alloy's supercell (methods run: r²SCAN, a learned potential, HSE06, r²SCAN+SOC) used 24 vCPU-hours.", "A calculation may also rest on runs that weren't added for it.", "Its runs, timed or not, include those on its pure end members."]}}